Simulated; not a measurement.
{"material": "amorphous SiO₂/largely crystalline HfO₂ with an oxide layer of 50% Pr and 50% Zr", "family": "dipole layers between amorphous silica and largely crystalline hafnia", "design": {"dopant": "Zr", "codopant": "Pr", "share": 50}, "added_cations_1e14_per_cm2": {"Pr": 3.63, "Zr": 3.63}, "method": "Learned potentials made this structure. NEP89 quenched the two films, and PET-MAD relaxed them, and then, with every mass set to 25 u, melted the middle of the stack at 5000 K, held it at 3200 K for 4.5 ps, cooled it to 1400 K in 9 ps and then to 100 K, and relaxed it. r²SCAN in our DFT code at 500 eV (PAW, Γ point, dipole correction) then relaxed it for up to 12 steps, towards 0.12 eV/Å. Atoms tagged 0 stayed where the potentials put them, and those tagged 2 moved as one body. The undoped stacks' and crystalline oxides' values were calculated beforehand in our DFT code, with the same PAW files. A threshold shift is the vacuum step of a blank, which is the same stack with a layer of HfO₂, less this stack's. The learned potential is poor for open 4f shells, so it melted La in place of Pr, and only the DFT relaxation tells the two apart. There Pr is trivalent, with its 4f electrons held in the core, so their levels are left out of the gap.", "check_against_measurements": {"summary": "This method missed its check against measured shifts twice. At first, against the stack with no layer, only three of La, Al, Y, Mg and Sc had the right sign, where four were asked. The blank was brought in after that, and Ti, Ta, Sr and three lanthanides were tried, the last with Y standing in for them in the melt. Differences between layers were then 0.32 V off (root mean square), where 0.25 was allowed and predicting no change gives 0.44. Against the blank, ten of the 11 shifts were too negative, and two of the three measured as positive weren't reproduced. The most negative shift was about twice the largest reported for it, and for the four new elements with negative measured shifts, differences were no better than predicting none. So the check supports a large change's direction, and not its size. Most measured doses are unknown, and two values are inferred from abstracts. The other elements, and the gap, thickness and energy, are unchecked.", "properties": {"threshold shift": {"bar": "missed, with differences between layers 0.32 V off, where 0.25 was allowed and predicting no change gives 0.44, and two of three measured positive shifts not reproduced", "least_change_taken_as_resolved": "0.75 V"}}}, "limits": "There is no silicon channel, gate metal or fixed charge, and the layer was put at the interface by hand. The potentials have no explicit long-range electrostatics. PET-MAD's energies favour large dipoles more than r²SCAN's do, so it probably exaggerates differences between layers. The slab's free faces can set its gap. The melt's height is fixed by an assumed volume for each oxide, which the added thickness mostly repeats.", "caution": "Some of these results are doubtful; see the notes after them.", "zero_of_the_shifts": "The blank only adds HfO₂ to HfO₂, which should shift nothing, yet its vacuum step lies 0.26 ± 0.05 V from that of the stack with no layer, for an unknown cause. So the zero of these shifts is unsure by about that much, and those from the blank were mostly more negative than the measured ones.", "cells": 127, "threshold_shift_V": {"mean": -0.477, "standard_error": 0.066}, "added_thickness_angstrom": {"mean": 2.727, "standard_error": 0.022}, "slab_gap_r2SCAN_plus_HSE06_opening_eV": {"mean": 5.071, "standard_error": 0.041}, "energy_per_cation_from_crystalline_oxide_eV": {"mean": -0.121, "standard_error": 0.031}, "single_cells_shifts_V": [-0.56, -1.41, -1.42, -1.37, -1.58, 0.28, -0.59, -0.54, 0.2, -0.58, -0.07, -0.58, -0.83, -1.16, -0.54, -0.2, -0.84, -1.24, 0.24, 1.18, -1.22, -1.27, -0.47, 0.88, 0.34, 0.3, -0.48, -0.26, -0.96, -0.85, -0.5, -0.93, -1.05, -0.1, -0.62, -1.12, -0.05, -1.51, -1.4, 1.28, -1.34, 0.05, -0.62, -1.05, -1.22, 0.24, 0.02, 0.53, -0.51, 0.87, 0.21, 0.19, -0.34, 0.15, 0.21, 0.1, -0.69, 0.14, -0.2, 1.39, -1.23, 0.09, -0.33, -0.38, -0.36, 0.5, -0.69, -1.98, 0.62, -1.67, 0.05, 0.14, -0.14, -1.03, -1.56, 0.37, 0.4, -1.61, -0.28, -0.58, 1.3, -1.1, -0.74, -0.97, -2.65, 0.23, -0.27, -0.1, -0.5, 0.68, -1.15, -0.37, -1.12, -0.82, -0.43, -1.48, 0.1, -1.7, -1.16, -1.54, -0.36, -0.83, -1.37, -0.07, -0.19, -1.95, 0.06, -0.84, -1.06, 0.66, -0.36, -0.96, -1.3, -0.5, 0.14, -0.97, -0.29, -0.8, 0.01, 0.8, -0.37, 0.11, -0.82, -1.16, -0.52, -0.03, -0.71], "report": "Means over 127 cells, each ± its standard error. Learned potentials melted, quenched and relaxed them, and r²SCAN relaxed their middles further.\nLeft out: 1 because the gap was under 0.2 eV.\nThreshold shift from the blank: −0.48 ± 0.07 V. Single cells scatter by 0.75 V, with quartiles of −1.05, −0.50 and +0.07 V.\nThat is a dipole of −0.17 ± 0.02 D for each added cation, counted positive where the hafnia's side is positive.\nFrom the stack with no layer, the shift would be −0.21 ± 0.07 V. The check against measurements didn't settle which zero is better.\nFormal ionic charges on the same atoms, with no electronic screening, would give −0.87 ± 0.31 V from the blank.\nIn 4 of the cells, HSE06 at fixed atoms moves the shift by −0.04 ± 0.01 V. That isn't included.\nNo measured shift was compared for Pr.\nNo measured shift was compared for Zr.\nPr: effective coordination number 5.4, with Pr–O bonds of 2.42 Å. Of its oxygens, 44% also bind Si and 51% Hf. Its depths have a standard deviation of 1.9 Å.\nZr: effective coordination number 5.1, with Zr–O bonds of 2.07 Å. Of its oxygens, 32% also bind Si and 59% Hf. Its depths have a standard deviation of 1.7 Å.\nAgainst the stack with no layer, Si–O–Si bridges change by −1.9 ± 0.2 a cell, and oxygens on just one Si by +4.0 ± 0.3. Against the blank, whose HfO₂ itself opens about two bridges, they change by +0.1 ± 0.2 and −0.1 ± 0.3.\nThickness added to the stack with no layer: +2.73 ± 0.02 Å. The melt was held 2.80 Å taller, by an assumed 38.7 Å³ for each added cation with its oxygen, so this thickness mostly repeats an input.\nGap of the whole slab: 5.07 ± 0.04 eV, against 5.09 in the blank. It is r²SCAN's mean of 4.02 eV, plus the 1.05 eV that HSE06 adds in 4 of the cells.\nIn r²SCAN the highest filled state lies 95% on O, with 28% in the two unmelted outer layers. In r²SCAN the lowest empty state lies 42% on O, 31% on Hf, 18% on Zr, 7% on Pr, with 36% in the two unmelted outer layers. A state's shares are as our DFT code divides it among the atoms, and another division would give other shares.\nEnergy to take in a cation from Pr₂O₃ (space group 206, relaxed in r²SCAN in VASP) and ZrO₂ (space group 14, relaxed in r²SCAN in VASP): −0.12 ± 0.03 eV. It includes what the fast quench leaves in the glass.\nThe learned potential is poor for open 4f shells, so it melted La in place of Pr, and only the DFT relaxation tells the two apart. There Pr is trivalent, with its 4f electrons held in the core, so their levels are left out of the gap.\nr²SCAN's root mean square force on the melted atoms was 0.21 eV/Å before it relaxed them. The largest force left in a cell has a median of 0.10 eV/Å, and is at most 2.33.", "notes_on_the_results": {"known_limit": "Where our DFT code holds a lanthanide's 4f shell in the core, it uses pslibrary's PAW files with an added f projector. That projector was set by agreement with VASP, so a repeat in VASP isn't wholly independent. "}, "run_times": ["melt and quench of 2 cells with the learned potential PET-MAD, 64 runs (166 atoms): 2,256 to 5,454 s each on 4 vCPUs (AMD EPYC, Intel Xeon).", "r²SCAN relaxation in our DFT code, 128 runs (166 atoms): 138 to 1,035 s each on 16 vCPUs (AMD EPYC, Intel Xeon).", "HSE06 single point in our DFT code, 4 runs (166 atoms): 427 to 1,024 s each on 16 vCPUs (AMD EPYC, Intel Xeon)."]}